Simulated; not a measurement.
{"formula": "Ni(H2PO2)2·6H2O", "space_group": "C2/c", "property": "effective masses", "method": {"name": "r²SCAN+rVV10 without spin–orbit coupling or phonons, as the bare bands' conductivity masses, averaged over each edge's carriers at 300 K", "program": "The DFT code and BoltzTraP2 26.3.1"}, "notes": ["A carrier's mass is the harmonic mean over directions.", "The distance to the next band is the least at one k-point, among the states within 0.1 eV of the edge.", "A density-of-states mass is that of one band with both spins which would hold as many carriers.", "The moments are held in their order, which a real crystal may have lost at 300 K. Another order, even of nearly the same energy, can halve or double a heavy mass.", "Values are capped at 50 mₑ. A heavier mass is only rough, and the interpolation's noise can make it far too light.", "The remaining notes are on the crystal's structure and ground state.", "Without a U, the gap in r²SCAN+rVV10 of a compound with moments on an open d shell can be several times too narrow.", "r²SCAN+rVV10 can choose the wrong magnetic order, or give one to a crystal that really has none."], "caution": "Some of these results are doubtful; see the notes after them.", "structure": {"cell": {"a": 9.952, "b": 10.017, "c": 9.985, "beta": 94.14}, "sites": [["Ni", "4e", 0, 0.2225, 0.25], ["H", "8f", 0.0372, 0.176, 0.0023], ["H", "8f", 0.0525, 0.4851, 0.1926], ["H", "8f", 0.0592, 0.0329, 0.8113], ["H", "8f", 0.075, 0.2901, 0.5002], ["H", "8f", 0.128, 0.3913, 0.9324], ["H", "8f", 0.2178, 0.0453, 0.6056], ["H", "8f", 0.2546, 0.2825, 0.1831], ["H", "8f", 0.2585, 0.1723, 0.3013], ["P", "8f", 0.2237, 0.4765, -0.0021], ["O", "4e", 0, 0.0209, 0.25], ["O", "4e", 0, 0.4283, 0.25], ["O", "8f", 0.0412, 0.2092, 0.453], ["O", "8f", 0.1482, 0.4261, 0.5828], ["O", "8f", 0.1711, 0.1087, 0.9237], ["O", "8f", 0.2023, 0.2152, 0.2286]], "relaxed_in": "r²SCAN+rVV10", "starting_structure": "a measured one from the Crystallography Open Database"}, "values": {"electron_mass_mₑ": 3.7, "electron_masses_by_direction_mₑ": {"normal to the ab plane": 3.2, "along b": 3.4, "along a": 4.5}, "electron_density_of_states_mass_mₑ": 1.9, "effective_density_of_conduction_states_at_300_K_per_cm3": 6.4e+19, "conduction_bottom_at": "Γ", "distance_to_the_next_conduction_band_of_its_spin_eV": 0.0, "distance_to_the_conduction_bottom_of_the_other_spin_eV": 1.3, "hole_mass_mₑ": "over 50", "hole_masses_by_direction_mₑ": {"along [10−1]": "over 50", "along [101]": "over 50", "along b": "over 50"}, "hole_density_of_states_mass_mₑ": 24, "effective_density_of_valence_states_at_300_K_per_cm3": 2.9e+21, "valence_top_at": "Γ", "distance_to_the_next_valence_band_of_its_spin_eV": 0.0, "distance_to_the_valence_top_of_the_other_spin_eV": 0.28}, "ground_state": {"method": "r²SCAN+rVV10", "program": "dft", "energy_above_hull_meV_per_atom": 49, "magnetic_order": "ferromagnetic", "kind_of_order_is_decided_in_this_method": false}, "notes_on_the_results": {"notes": ["Holes, whose edge lies at Γ: 190 mₑ along [10−1], 510 along [101] and 520 along b, with a harmonic mean of 330. Their density-of-states mass, that of one band with both spins which would hold as many carriers as all their valleys do, is 23.7 mₑ. At the edge's own wavevector, the next band of its spin lies 0.03 eV lower. Among the states within 0.1 eV of the edge, that vertical distance falls to zero. The other spin's edge lies about 0.28 eV lower.", "The gap of these bands, 3.62 eV, is well under HSE06's, 6.28, but HSE06 can overstate the gaps of such compounds, so either may be the nearer.", "The remaining notes are on the crystal's structure and ground state.", "Its volume ends 7% smaller than in the measured structure from which it began. The calculation leaves out thermal and zero-point expansion.", "The magnetic order is undecided, since the lowest states are too close to rank with confidence.", "The gap depends on the order: in r²SCAN+rVV10 and on the same k-points, another state, with opposed spins and no net moment, has a gap that is 0.11 eV wider."], "on_the_method": {"known_error": "We have no test on magnets or on crystals of molecules or on bands as narrow as its electrons' and holes', whose masses depend strongly on the functional, and whose real carriers often hop as small polarons."}}, "run_times": {"this_property": ["r²SCAN+rVV10 single point with band energies, 5 runs (58 atoms, 96 k-points, spin-polarised): from 35 s (bands at 37 k-points) to 4.9 min (bands at 320 k-points) on 16 vCPUs, summing to 11 min.", "BoltzTraP2, band interpolation and Boltzmann transport (58 atoms, 14 bands, 218 irreducible k-points): 6 s on 4 vCPUs (AMD EPYC).", "Together these used 3.1 vCPU-hours."]}}